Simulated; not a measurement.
{"formula": "SrLa2SbN", "space_group": "P4/mmm", "property": "Mössbauer parameters", "of": {"nucleus": "121Sb"}, "method": {"name": "r²SCAN+rVV10", "program": "dft", "known_error": "In our tests its isomer shifts missed 16 measured ones by 0.5 mm/s on average, and its quadrupole couplings missed 83 measured ones of various elements, three of them Sb's, by 10% in the median."}, "notes": ["The parameters are for atoms at rest. Velocities are for the γ ray of 37.13 keV. The coupling is eQVzz, for the ground level's tabulated quadrupole moment Q of −543 mb (Stone, IAEA, INDC(NDS)-0833, 2021).", "The isomer shift is against InSb, from the density at the nucleus by a straight line that is fitted to the measured shifts of 16 sites. In our tests that line put InSb itself at +0.47 mm/s, and not at zero. How well it ranks similar crystals hasn't been tested.", "Spin–orbit coupling is left out, which can move the gradients at and beside Sb. In our tests it moved some heavy elements' by next to nothing, and Bi's in Bi₂Se₃ by over half."], "caution": "Some of these results are doubtful; see the notes after them.", "values": {"sites": {"Sb": {"isomer_shift_mm_per_s": 1.64, "quadrupole_coupling_mm_per_s": -0.46, "Vzz_1e21_V_per_m2": 1.06, "asymmetry": 0, "Vzz_axis": "along c"}}}, "structure": {"cell": {"a": 5.035, "c": 5.186}, "sites": [["Sr", "1a", 0, 0, 0], ["La", "2e", 0, 0.5, 0.5], ["Sb", "1c", 0.5, 0.5, 0], ["N", "1b", 0, 0, 0.5]], "relaxed_in": "r²SCAN+rVV10", "starting_structure": "a calculated one from the Alexandria database"}, "ground_state": {"method": "r²SCAN+rVV10", "program": "dft", "energy_above_hull_meV_per_atom": 104, "magnetic_order": "none"}, "notes_on_the_results": {"notes": ["At Sb, a coarser mesh of k-points changes the quadrupole coupling by 0.05 mm/s.", "By Löwdin's projections, Sb's valence shell holds 1.49 s and 3.79 p electrons, of which the p orbital along the axis of Vzz holds 1.24 electrons, and the two across it 1.28 each on average. These counts move charge from anions to cations, so they compare only between sites with like neighbours, and to about 0.03 electron. In our tests an imbalance of under 0.2 electron followed the gradient poorly. In a few test crystals an s electron was worth about −19 mm/s of shift, and a p electron +1."]}, "run_times": {"this_property": ["r²SCAN+rVV10 single point with electric field gradients (5 atoms, 2,816 k-points): 8 s on 16 vCPUs (AMD EPYC).", "r²SCAN+rVV10 single point with electric field gradients (5 atoms, 1,400 k-points): 28 s on 4 vCPUs (Intel Xeon).", "r²SCAN+rVV10 single point (5 atoms, 686 k-points): 12 s on 4 vCPUs (AMD EPYC).", "Together these used 4.8 vCPU-minutes."]}}